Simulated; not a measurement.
{"formula": "Ag3InBr8", "space_group": "C2/m", "property": "magnetic ground state among collinear orders", "method": {"name": "r²SCAN+rVV10", "program": "dft", "known_error": "On oxides and halides that come out as metals without a U in our tests, it told rightly whether a magnet has a net moment or is an antiferromagnet in 25 of 44, and gave moments to 32 of 38 that have no magnetic order. Its competing phases and elements may have used any of our builds. Put on one zero, their energies agreed within 0.13 meV per atom in nine of ten, but about one magnetic run in fifty ended in another state."}, "notes": ["The moments are spins alone, and a site's is that within a sphere whose radius is about 0.4 of its atom's shortest bond.", "A label such as Ag1 counts that element's sites, in the structure's order.", "Without a U, r²SCAN+rVV10 can turn an insulating oxide or halide with moments into a metal.", "r²SCAN+rVV10 can give a metal moments that are too large, or that the real one lacks, and can choose the wrong order."], "caution": "Some of these results are doubtful; see the notes after them.", "structure": {"cell": {"a": 13.655, "b": 7.628, "c": 7.336, "beta": 119.37}, "sites": [["Ag", "2a", 0, 0, 0], ["Ag", "4f", 0.25, 0.25, 0.5], ["In", "2b", 0, 0.5, 0], ["Br", "4i", 0.2532, 0, 0.2588], ["Br", "4i", 0.2662, 0, 0.7798], ["Br", "8j", 0.0065, 0.2523, 0.7511]], "relaxed_in": "r²SCAN+rVV10", "starting_structure": "a calculated one from the Alexandria database"}, "values": {"magnetic_order": "antiferromagnetic", "kind_of_order_is_decided_in_this_method": false, "net_moment_μB_per_formula_unit": 0.0, "site_moments_μB": {"Ag1": [0.14, -0.14], "Ag2": [0.18, -0.18], "Br1": [0.15, -0.15], "Br2": [0.12, -0.12], "Br3": [0.05, -0.05]}, "list_of_orders": [{"order": "the ground state's order (spins opposed in all of the Ag2–Ag2 pairs at 6.83 Å and none at 7.16 Å)", "energy_meV_per_magnetic_atom": -3.0}, {"order": "parallel spins", "energy_meV_per_magnetic_atom": 0}, {"order": "spins opposed in all of the Ag2–Ag2 pairs at 6.83 Å and all at 7.16 Å", "energy_meV_per_magnetic_atom": 0.4}, {"order": "no moments", "energy_meV_per_magnetic_atom": 6.8}]}, "ground_state": {"method": "r²SCAN+rVV10", "program": "dft", "energy_above_hull_meV_per_atom": 17}, "notes_on_the_results": {"notes": ["By their coarse meshes of k-points, the list's energies can be several meV off.", "The magnetic order is undecided, since the lowest states are too close to rank with confidence. One of them has a net moment of 1.0 μB per formula unit, and the values are for another. Spins are parallel out to 4.06 Å, and opposed in all of the Ag1–Ag2 pairs at 6.41 Å and in none at 6.75 Å.", "This is the lowest state found from 14 collinear starts. The list's distances and energies, per Ag, are from rougher runs with fewer k-points, on the structure relaxed from parallel spins. With the two compared states relaxed and with the full k-points, this state lies 1.7 meV per Ag below parallel spins."]}}